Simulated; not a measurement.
{"material": "Sc4Ir7Ge6", "space_group": "Im-3m (229)", "method": "Plane-wave PAW DFT in our DFT code, on a perfect, fully ordered crystal, which may really be disordered, or stable only at another pressure or temperature. The main method, r²SCAN, relaxed it at 0 K within its space group, and searched its primitive cell for a lower electronic or magnetic state. Its Fermi surface is in r²SCAN, PBEsol, LAK (the meta-GGA of Lebeda, Aschebrock and Kümmel), HSE06 and r²SCAN with spin–orbit coupling, all from that structure and any moments, with no further search. Spin–orbit coupling is left out unless it's named. The interpolated bands were cut into sheets at a row of energies, for a thermal mean at 295 K, and Chambers's formula was summed over the electrons' semiclassical orbits on them, without magnetic breakdown. Except in any section on phonons, the scattering isn't calculated. Every state is assumed to have either the same mean free path λ or the same relaxation time, whose size then cancels from the weak-field Hall coefficient.", "definitions": "The Hall tensor R is that of E = (R B) × J, and is negative for electrons. Its mean is a third of its trace. The Hall density is 1/|eR|, from that mean, and counts the carriers only for a single round pocket. ρλ is the resistivity times an equal path, and its mean is that of the mean conductivity. The Hall mobility is the size of the mean R over the mean resistivity, so in an anisotropic metal it mixes directions. It's left out where the anisotropy is extreme, or puts it above the mobility for every choice of axes. The ballistic conductance is per area of the named plane. x lies along a, y in the plane of a and b, and z at right angles to both.", "tests": "Our tests, as shares of a Hall tensor's largest component (or of 0.5e-10 m³/C, if that is more), for assumed scattering: in the main method, finer meshes and sheets moved about 4,000 metals' tensors at 0 K by a median 0.3%, about one in 100 by over 10%, and the worst by 56%. Our own sum over the triangles stands in for the orbits where the usual sheets failed, where ρλ differs over tenfold between directions, or where the tensors at 0 and 295 K lie very far apart. In PBEsol, VASP with BoltzTraP2 repeated 131 cells of up to 8 atoms within a median 2.5% for equal paths and 5% for equal times, though a tenth were over about 20% off, and the worst 73%. The finer settings moved the mean transverse magnetoresistance at 100 T nm by a median 0.3% of itself and up to 20%, where it's over 0.001%. HSE06's k-mesh is twice as coarse as the others', and neither it nor the phonons' meshes were tested.", "lab_check": "Our Hall coefficients missed their lab check, which was fixed beforehand for equal paths. In 15 nonmagnetic compounds at room temperature, two of them silicides and none an aluminide, the main method's differed from the measured ones by a median 59%, with one sign wrong, and 5 of 14 elements' signs were wrong too. For equal times the compounds' differed by 57%, with no sign wrong. With the phonons' own scattering they differed by 39%, with no sign wrong, in the 14 that gave a value. Most of the measurements are of films or were read off figures, and three doubtful ones were left out. Other studies of three of our worst misses, which we looked for only afterwards, differ from those used by up to tenfold and lie nearer to ours, so these figures may overstate our errors up to twofold.", "series": ["Crystals in Im-3m with 6 Ge, 4 Sc and 1+6 X in the primitive cell: Hall coefficients"], "doubts": ["Some of these results are doubtful; see the notes after them."], "with_the_phonons'_scattering": "Its phonons weren't calculated, so its stability is unchecked too.", "Hall_coefficient_at_295_K_for_assumed_scattering_1e-10_m3_C": {"r²SCAN": {"equal_mean_free_paths": -0.654, "equal_relaxation_times": -2.56}, "PBEsol": {"equal_mean_free_paths": 0.194, "equal_relaxation_times": -1.63}, "LAK": {"equal_mean_free_paths": -0.442, "equal_relaxation_times": -2.31}, "HSE06": {"equal_mean_free_paths": -1.14, "equal_relaxation_times": -2.64}, "r²SCAN with spin–orbit coupling": {"equal_mean_free_paths": -0.201, "equal_relaxation_times": -2.22}}, "its_mean_for_equal_paths": {"sign": "The methods disagree on its sign.", "range_across_methods_1e-10_m3_C": 1.33, "as_percent_of_their_mean_size": 250.0, "equal_times_give_the_opposite_sign_in": ["PBEsol"]}, "from_that_mean": {"r²SCAN": {"sign": "as of electrons", "Hall_density_1e22_per_cm3": 9.55, "Hall_density_per_atom": 1.52, "Hall_mobility_for_each_nm_of_path_cm2_V_s": 0.258}, "LAK": {"sign": "as of electrons", "Hall_density_1e22_per_cm3": 14.1, "Hall_density_per_atom": 2.25, "Hall_mobility_for_each_nm_of_path_cm2_V_s": 0.177}, "HSE06": {"sign": "as of electrons", "Hall_density_1e22_per_cm3": 5.5, "Hall_density_per_atom": 0.874, "Hall_mobility_for_each_nm_of_path_cm2_V_s": 0.438}, "r²SCAN with spin–orbit coupling": {"sign": "as of electrons", "Hall_density_1e22_per_cm3": 31.0, "Hall_density_per_atom": 4.93, "Hall_mobility_for_each_nm_of_path_cm2_V_s": 0.0787}}, "by_band_in_r²SCAN_for_equal_paths": {"about": "The bands near the Fermi level, upwards in energy, but for those with next to no part. Two that a screw axis sticks together on a face of the zone count as one.", "bands": [{"percent_of_the_conductivity": 24.9, "part_of_the_mean_Hall_coefficient_1e-10_m3_C": 2.77}, {"percent_of_the_conductivity": 46.8, "part_of_the_mean_Hall_coefficient_1e-10_m3_C": -0.298}, {"percent_of_the_conductivity": 28.3, "part_of_the_mean_Hall_coefficient_1e-10_m3_C": -3.13}]}, "magnetoresistance": {"about": "The rise of the resistivity in a field, in % and to no finer than 0.001, for equal paths. It depends only on the field times the path. A mean is over fields and currents along x, y and z. These values have no lab check.", "transverse_mean": {"r²SCAN": {"100 T nm": 0.49, "1000 T nm": 20.0}, "PBEsol": {"100 T nm": 0.61, "1000 T nm": 21.0}, "LAK": {"100 T nm": 0.48, "1000 T nm": 20.0}, "HSE06": {"100 T nm": 0.39, "1000 T nm": 20.0}, "r²SCAN with spin–orbit coupling": {"100 T nm": 0.51, "1000 T nm": 21.0}}, "longitudinal_mean": {"r²SCAN": {"100 T nm": 0.33, "1000 T nm": 10.0}, "PBEsol": {"100 T nm": 0.36, "1000 T nm": 9.3}, "LAK": {"100 T nm": 0.33, "1000 T nm": 10.0}, "HSE06": {"100 T nm": 0.32, "1000 T nm": 12.0}, "r²SCAN with spin–orbit coupling": {"100 T nm": 0.33, "1000 T nm": 10.0}}}, "Fermi_surface": {"r²SCAN": {"rho_lambda_1e-16_ohm_m2": 25.3, "mean_speed_1e5_m_s": 3.45, "ballistic_conductance_1e15_S_m2": {"(001)": 0.279, "(110)": 0.299, "(111)": 0.305}}, "PBEsol": {"rho_lambda_1e-16_ohm_m2": 24.6, "mean_speed_1e5_m_s": 3.31, "ballistic_conductance_1e15_S_m2": {"(001)": 0.287, "(110)": 0.307, "(111)": 0.313}}, "LAK": {"rho_lambda_1e-16_ohm_m2": 24.9, "mean_speed_1e5_m_s": 3.4, "ballistic_conductance_1e15_S_m2": {"(001)": 0.283, "(110)": 0.304, "(111)": 0.31}}, "HSE06": {"rho_lambda_1e-16_ohm_m2": 25.9, "mean_speed_1e5_m_s": 4.08, "ballistic_conductance_1e15_S_m2": {"(001)": 0.274, "(110)": 0.292, "(111)": 0.296}}, "r²SCAN with spin–orbit coupling": {"rho_lambda_1e-16_ohm_m2": 25.6, "mean_speed_1e5_m_s": 3.06, "ballistic_conductance_1e15_S_m2": {"(001)": 0.274, "(110)": 0.296, "(111)": 0.304}}}, "at_0_K": {"Hall_coefficient_1e-10_m3_C": {"r²SCAN": {"equal_mean_free_paths": -0.569, "equal_relaxation_times": -2.47}}, "largest_change_of_a_component_with_finer_meshes_and_sheets_in_r²SCAN": {"equal_mean_free_paths": {"1e-10_m3_C": 0.002, "percent_of_the_largest_component": 0.4}, "equal_relaxation_times": {"1e-10_m3_C": 0.005, "percent_of_the_largest_component": 0.2}}}, "copper_calculated_likewise": {"Hall_coefficient_at_295_K_1e-10_m3_C": {"with_the_phonons'_scattering": {"r²SCAN": -0.399, "PBEsol": -0.389, "RPBE": -0.477}, "equal_mean_free_paths": {"r²SCAN": -0.357, "PBEsol": -0.358, "LAK": -0.35, "HSE06": -0.375}, "equal_relaxation_times": {"r²SCAN": -0.452, "PBEsol": -0.453, "LAK": -0.444, "HSE06": -0.472}}, "transverse_magnetoresistance_at_100_T_nm_percent": {"r²SCAN": 0.027, "PBEsol": 0.027, "LAK": 0.027, "HSE06": 0.028}}, "structure_in_r²SCAN": {"conventional_cell": {"lengths_A": [8.1468, 8.1468, 8.1468], "angles_deg": [90.0, 90.0, 90.0]}, "primitive_vectors_A": [[-4.0734, 4.0734, 4.0734], [4.0734, -4.0734, 4.0734], [4.0734, 4.0734, -4.0734]], "fractional_sites": [["Sc", 0.5, 0.5, 0.5], ["Sc", 0.0, 0.0, 0.5], ["Sc", 0.0, 0.5, 0.0], ["Sc", 0.5, 0.0, 0.0], ["Ir", 0.0, 0.0, 0.0], ["Ir", 0.5, 0.75, 0.25], ["Ir", 0.5, 0.25, 0.75], ["Ir", 0.25, 0.5, 0.75], ["Ir", 0.75, 0.5, 0.25], ["Ir", 0.75, 0.25, 0.5], ["Ir", 0.25, 0.75, 0.5], ["Ge", 0.0, 0.313, 0.313], ["Ge", 0.0, 0.687, 0.687], ["Ge", 0.313, 0.0, 0.313], ["Ge", 0.687, 0.0, 0.687], ["Ge", 0.313, 0.313, 0.0], ["Ge", 0.687, 0.687, 0.0]]}, "notes_on_the_results": {"doubts": ["In HSE06 the program warned of a possible lower state, with a gap or unpaired spins, though true metals can get that warning too. None was searched for.", "In r²SCAN its bands' parts of the mean Hall coefficient for equal paths nearly cancel, so unequal scattering could change even its sign."]}, "run_times": ["r²SCAN relaxation of the crystal, with a search for lower electronic states, in our DFT code (17 atoms): 185 s on 32 vCPUs (AMD EPYC 9755).", "r²SCAN Fermi sheets at 295 K, with their orbits in a magnetic field, in our DFT code (17 atoms): 142 s on 16 vCPUs (AMD EPYC).", "r²SCAN Fermi sheets at 0 K, with their orbits in a magnetic field, in our DFT code, 2 runs (17 atoms): 29 to 66 s each on 16 vCPUs (AMD EPYC 9755, Intel Xeon).", "PBEsol Fermi sheets at 295 K, with their orbits in a magnetic field, in our DFT code (17 atoms): 203 s on 16 vCPUs (Intel Xeon).", "LAK Fermi sheets at 295 K, with their orbits in a magnetic field, in our DFT code (17 atoms): 49 s on 16 vCPUs (AMD EPYC).", "HSE06 Fermi sheets at 295 K, with their orbits in a magnetic field, in our DFT code (17 atoms): 356 s on 16 vCPUs (Intel Xeon).", "r²SCAN with spin–orbit coupling Fermi sheets at 295 K, with their orbits in a magnetic field, in our DFT code (17 atoms): 152 s on 16 vCPUs (Intel Xeon)."]}